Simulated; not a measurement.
{"formula": "HfTi2Pt4Sb4", "space_group": "I-42m", "property": "spin–orbit splittings at the band edges", "method": {"name": "r²SCAN with spin–orbit coupling", "program": "dft", "known_error": "In our tests on 11 semiconductors with no atom heavier than tellurium, r²SCAN's split-off energies were typically 5% under the measured ones (in Carrier and Wei, arXiv:cond-mat/0403409), while its gaps are usually too narrow, and its spin splittings have had only one test against measurement (Sakano et al., arXiv:1205.3005)."}, "notes": ["The bands, and so the gap, were made self-consistent with spin–orbit coupling, with no atom moved.", "Coordinates of k are in the reciprocal axes of the conventional cell.", "The remaining notes are on the crystal's structure and ground state.", "With spin–orbit coupling a gap in r²SCAN is usually too narrow, so it needn't be nearer the real one than the gap without."], "caution": "The crystal's structure or ground state is in some doubt; see the notes after the results.", "structure": {"cell": {"a": 6.268, "c": 12.271}, "sites": [["Hf", "2a", 0, 0, 0], ["Ti", "4d", 0, 0.5, 0.25], ["Pt", "8i", 0.2362, 0.2362, 0.1336], ["Sb", "4c", 0, 0.5, 0], ["Sb", "4e", 0, 0, 0.2663]], "relaxed_in": "r²SCAN", "starting_structure": "a calculated one from the Open Quantum Materials Database"}, "values": {"r²SCAN_gap_without_the_coupling_eV": 1.03, "r²SCAN_gap_with_the_coupling_eV": 0.91, "valence_top_at": "near k = (0.03, 0, 0)", "conduction_bottom_at": "zone-boundary point k = (0, 0, 1)", "valence_split_off_energy_eV": 0.48, "valence_spin_splitting_meV": 12, "valence_spin_splitting_coefficient_α_eV_Å": 0.22, "conduction_spin_splitting_meV": 0, "conduction_spin_splitting_coefficient_α_eV_Å": 0.05}, "ground_state": {"method": "r²SCAN", "program": "dft", "energy_above_hull_meV_per_atom": 8, "magnetic_order": "none"}, "notes_on_the_results": {"notes": ["Without the coupling, the valence edge at Γ has three levels within 23 meV. With it, the second pair of levels there lies 28 meV lower than the first, and the third 492 meV lower. That fits one threefold level which the crystal field has split, with a split-off energy of 477 meV, though the levels' orbitals weren't examined.", "Without the coupling, the conduction edge isn't a threefold level that lies clear of the other bands, so it gets no split-off energy.", "Spins at the valence edge: the band's two branches lie 12 meV apart. The edge lies 0.028 Å⁻¹ from Γ, where time reversal makes them meet, and 2.1 meV higher than the band there. Near Γ they part by 2αk, with a linear coefficient α of 0.22 eV Å across [0 0 1] and next to nothing along it. The spins turn the opposite way to k as k goes round the point, in Dresselhaus's pattern. Their component along any one axis makes up at most 50% of their squared length, with each direction of k weighted by its splitting squared. Rashba's pattern makes up 0% of the spins' squared length, with the same weights.", "Spins at the conduction edge: the band's two branches lie within 1 meV of each other. Near the zone-boundary point k = (0, 0, 1) they part by 2αk, with a linear coefficient α of 0.05 eV Å across [0 0 1] and next to nothing along it. The spins turn the opposite way to k as k goes round the point, in Dresselhaus's pattern. Their component along any one axis makes up at most 50% of their squared length, with each direction of k weighted by its splitting squared. Rashba's pattern makes up 0% of the spins' squared length, with the same weights.", "The remaining notes are on the crystal's structure and ground state.", "Without spin–orbit coupling, a narrow gap in r²SCAN of a compound of Sb, Te, Hg or Tl can be too wide as well as too narrow."]}, "run_times": {"this_property": ["r²SCAN+SOC single point with band energies (11 atoms, 36 k-points, with a search for the band edges over many further k-points): 63 s on 16 vCPUs (AMD EPYC)."]}}